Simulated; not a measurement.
{"formula": "FeOCl", "space_group": "Pmmn", "property": "how the gap and the moments change with volume and pressure", "method": {"name": "a calculation under pressure, starting from the crystal as relaxed in vdW-DF3-opt2", "program": "VASP 6.6.1", "run_in": "vdW-DF3-opt2", "as_run": ["VASP calculated the response to pressure, in vdW-DF3-opt2."], "in_general": "The crystal is held at 2% less and more volume, or 1% if its gap is narrow, with its shape and atoms relaxed, in the ground state's own method and magnetic order. The gap is that method's own, and not a hybrid's. No slope counts where the two sides differ widely, as when another band edge or spin state takes over. Our DFT code or VASP gives each cell's forces, stress, moments and levels. Our DFT code relaxes the atoms, and our own scripts do so for VASP, whose stress they correct for its cutoff. They also choose the cells and take differences."}, "values": {"gap's_slope_with_the_logarithm_of_the_volume_in_eV": 1.07, "gap's_slope_with_pressure_in_meV_per_GPa": -35.1, "least_direct_gap's_slope_with_the_logarithm_of_the_volume_in_eV": 0.68, "growth_of_the_moments_for_1%_more_volume_in_%": 0.17, "bulk_modulus_under_hydrostatic_pressure_in_GPa": 31}, "structure": {"origin_choice": 2, "cell": {"a": 3.354, "b": 3.648, "c": 7.783}, "sites": [["Fe", "2a", 0.25, 0.25, 0.1219], ["O", "2b", 0.25, 0.75, 0.0524], ["Cl", "2b", 0.25, 0.75, 0.667]], "relaxed_in": "vdW-DF3-opt2", "starting_structure": "a measured one from the Crystallography Open Database"}, "notes_on_the_results": {"notes": ["VASP calculated the response to pressure, in vdW-DF3-opt2.", "Under pressure: with 1% less and more volume (steps of 0.01 in ln V), and the shape and atoms relaxed, in the same magnetic order, the pressure changes by +0.30 and −0.31 GPa, which is a bulk modulus of 30.5 GPa. Each 1% of volume changes a by 0.08%, b by 0.11% and c by 0.81%.", "The vdW-DF3-opt2 gap changes by −11 meV when squeezed and by +10 meV when stretched, so dE/d ln V is 1.07 eV and dE/dP is −35.1 meV per GPa.", "The least direct gap changes by −7 meV when squeezed and by +7 meV when stretched, so its dE/d ln V is 0.68 eV and its dE/dP is −22.1 meV per GPa.", "The integral of the spin density's size, which is 1.29 μB per atom, changes by −0.18% when squeezed and by +0.17% when stretched, so d ln m/d ln V is 0.17."]}, "run_times": {"this_calculation": ["The learned potential PET-OMat, finite-difference Hessian to precondition DFT's relaxation, 7 runs (12 atoms): 8 to 10 s each on 4 vCPUs (AMD EPYC), summing to 62 s.", "VASP, vdW-DF3-opt2 relaxation in a fixed cell, 7 runs (12 atoms, 224 k-points, spin-polarised): from 7.8 min (2 steps) to 17 min (3 steps) on 16 vCPUs, summing to 81 min.", "VASP, vdW-DF3-opt2 single point with band energies, 3 runs (12 atoms, 224 k-points, bands at 231 k-points, spin-polarised): 12 to 28 min each on 16 vCPUs (AMD EPYC), summing to 55 min.", "Together these used 36 vCPU-hours."]}}